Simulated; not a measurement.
{"formula": "La3Ru2Cu", "space_group": "P4/mmm", "property": "plasma frequency and Fermi velocity", "method": {"name": "r²SCAN", "program": "The DFT code and BoltzTraP2 26.3.1", "known_error": "In our tests on 28 metals, its plasma frequencies missed the measured ones by 13% in the median and were mostly too high, most of all in the magnets Fe and FeSn, at 1.7 and 2.6 times the measured."}, "notes": ["BoltzTraP2 interpolated the bands from 371 irreducible k-points. The sums over the Fermi surface are at 300 K, without spin–orbit coupling. The plasma frequency is Drude's, unscreened. All electrons are taken to have one mean free path λ, which isn't calculated. Correlations that make electrons heavier are left out."], "structure": {"cell": {"a": 3.517, "c": 11.171}, "sites": [["La", "1a", 0, 0, 0], ["La", "2g", 0, 0, 0.3212], ["Ru", "2h", 0.5, 0.5, 0.1691], ["Cu", "1d", 0.5, 0.5, 0.5]], "relaxed_in": "r²SCAN", "starting_structure": "a calculated one from the Alexandria database"}, "values": {"plasma_frequency_eV": 3.66, "rms_fermi_velocity_1e5_m_per_s": 5.42, "resistivity_times_mean_free_path_1e-16_ohm_m2": 21.4, "lowest_plasma_frequency_eV": 3.39, "highest_plasma_frequency_eV": 3.78, "resistivity_times_mean_free_path_along_best_axis_1e-16_ohm_m2": 19.9, "resistivity_times_mean_free_path_along_worst_axis_1e-16_ohm_m2": 25.0}, "ground_state": {"method": "r²SCAN", "program": "dft", "energy_above_hull_meV_per_atom": 108, "magnetic_order": "none"}, "notes_on_the_results": {"notes": ["The plasma frequency is 3.78 eV in the ab plane and 3.39 along c, with a root mean square of 3.66. On their own k-mesh, these sums have 0.40 states per eV and atom at the Fermi level.", "The resistivity times λ is 19.9 × 10⁻¹⁶ Ω m² in the ab plane and 25.0 along c, with a harmonic mean of 21.4."]}, "run_times": {"this_property": ["r²SCAN single point with band energies, 2 runs (6 atoms, 324 k-points): 13 s (bands at 72 k-points) and 21 s (bands at 156 k-points) on 4 vCPUs (AMD EPYC).", "r²SCAN single point with band energies, 3 runs (6 atoms, 324 k-points): from 8 s (bands at 371 k-points) to 10 s (bands at 320 k-points) on 16 vCPUs (AMD EPYC), summing to 28 s.", "BoltzTraP2, band interpolation and Boltzmann transport, 3 runs (6 atoms, 6 bands): from 5 s (72 irreducible k-points) to 5 s (371 irreducible k-points) on 4 vCPUs (AMD EPYC), summing to 15 s.", "Together these used 11 vCPU-minutes."]}}